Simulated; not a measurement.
{"formula": "Ca4Bi6O13", "space_group": "Amm2", "property": "large polarons", "method": {"name": "r²SCAN, by Fröhlich's model and Feynman's solution of it, from the band masses, the Born charges and the vibrations at Γ", "program": "dft", "known_error": "In our tests on six simple semiconductors and halides, the electrons' coupling lay within 20% of the value that follows from measurements in five (listed by Devreese, arXiv:cond-mat/0004497) and was half of it in CuCl (whose measured phonon we took from memory), and holes, edges of d or f bands and compounds of Pb, Bi or Po weren't tested."}, "notes": ["Spin–orbit coupling is left out. Where an edge is made of the levels of Bi, other than s levels, it can change that carrier's mass severalfold, and the other values change with the mass.", "Masses are in electron masses, at the polar phonons' energy from each band edge, and α is the Fröhlich coupling. The model leaves out short-range forces, which can trap a carrier whatever its α.", "The remaining notes are on the crystal's structure and ground state.", "With spin–orbit coupling a gap in r²SCAN is usually too narrow, so it needn't be nearer the real one than the gap without."], "structure": {"cell": {"a": 7.229, "b": 17.473, "c": 5.935}, "sites": [["Ca", "8f", 0.2469, 0.2147, 0], ["Bi", "4c", 0.2723, 0, 0.0707], ["Bi", "4d", 0, 0.1118, 0.5495], ["Bi", "4e", 0.5, 0.1136, 0.558], ["O", "2a", 0, 0, 0.168], ["O", "4d", 0, 0.217, 0.7156], ["O", "4e", 0.5, 0.2203, 0.706], ["O", "8f", 0.2433, 0.1536, 0.3559], ["O", "8f", 0.267, 0.0895, 0.8401]], "relaxed_in": "r²SCAN", "starting_structure": "a calculated one from the Materials Project"}, "values": {"electron_frohlich_coupling": null, "electron_polaron_binding_meV": null, "electron_polaron_mass_m_e": null, "hole_frohlich_coupling": 3.51, "hole_polaron_binding_meV": 158, "hole_polaron_mass_m_e": 3.0, "mean_longitudinal_polar_phonon_meV": 43}, "ground_state": {"method": "r²SCAN", "program": "dft", "energy_above_hull_meV_per_atom": 4, "magnetic_order": "none"}, "notes_on_the_results": {"notes": ["ε∞ is 4.99 and ε₀ is 28.8, and 1/ε∞ − 1/ε₀, as a mean over directions, is 0.160. The longitudinal polar modes that screen most lie between 9 and 84 meV. One mean stands for them only roughly.", "Electrons: the conductivity mass is 0.41, and α uses ⟨√m⟩² = 0.82. Summed over the polar modes, α is 2.72, and with a mean phonon of 43 meV the length √(ħ/2mω) is 10.4 Å. The polaron is bound by 121 meV, and its mass is 1.7. With the band's anisotropy, the coupling is taken to add to the polaron's mass as α = 5.08 would in a round band. By direction and band, the masses run from about 0.14 to 30 or more, so one mass stands for them only roughly. None of these numbers for the electrons counts as a value, since in r²SCAN another valley, or a flat stretch of the band, lies within 0.05 eV of their edge, and the model leaves that out.", "Holes: the conductivity mass is 1.2, and α uses ⟨√m⟩² = 1.3. Summed over the polar modes, α is 3.51, and with a mean phonon of 43 meV the length √(ħ/2mω) is 8.2 Å. The polaron is bound by 158 meV, and its mass is 3.0. With the band's anisotropy, the coupling is taken to add to the polaron's mass as α = 3.91 would in a round band. By direction and band, the masses run from about 0.71 to 2.4 or more, so one mass stands for them only roughly. Another valley, 0.15 eV further from the gap, is left out.", "The remaining notes are on the crystal's structure and ground state.", "The crystal's relaxation began in space group Pm with 23 atoms in the primitive cell, and ended within 0.03 Å of the higher symmetry of space group Amm2.", "Without spin–orbit coupling, a wide gap in r²SCAN of an oxide of Bi is typically within about 10% of the measured edge of absorption."]}, "run_times": {"this_property": ["r²SCAN DFPT Γ-point phonons, permittivity and Born charges with their ground state (23 atoms, 54 k-points, further k-points of its own for the field's response): 3.6 min on 16 vCPUs (AMD EPYC).", "r²SCAN single point with band energies, 2 runs (23 atoms, 24 k-points, bands at 105 k-points): 46 to 62 s each on 16 vCPUs (AMD EPYC).", "r²SCAN single point with band energies, 5 runs (23 atoms, 24 k-points): from 22 s (bands at 5 k-points) to 37 s (bands at 8 k-points) on 4 vCPUs (AMD EPYC), summing to 2.3 min.", "Together these used 96 vCPU-minutes."]}}